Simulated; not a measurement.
{"formula": "LiCu2Se2", "space_group": "P-3m1", "property": "electric field gradients and quadrupole couplings", "method": {"name": "r²SCAN", "program": "dft", "known_error": "In our tests on 74 crystals, 83 quadrupole couplings of various elements lay typically 10% from the measured ones, and within 25% four times in five, though small ones can be far off."}, "notes": ["The gradients are for atoms at rest. Vzz is the tensor's principal value of largest size. A coupling is the size of eQVzz/h, for the isotope's tabulated quadrupole moment Q (Stone, IAEA, INDC(NDS)-0833, 2021)."], "caution": "Some of these results are doubtful; see the notes after them.", "structure": {"cell": {"a": 3.897, "c": 6.637}, "sites": [["Li", "1a", 0, 0, 0], ["Cu", "2d", "1/3", "2/3", 0.3837], ["Se", "2d", "1/3", "2/3", 0.7542]], "relaxed_in": "r²SCAN", "starting_structure": "a calculated one from the Alexandria database"}, "values": {"sites": {"Li": {"Vzz_1e21_V_per_m2": 0.0}, "Cu": {"Vzz_1e21_V_per_m2": 0.55, "asymmetry": 0.0, "Vzz_axis": "along c (towards a neighbouring Se)", "isotope": "63Cu", "quadrupole_coupling_size_MHz": 2.94, "highest_NQR_line_MHz": 1.47}, "Se": {"Vzz_1e21_V_per_m2": -2.81, "asymmetry": 0.0}}}, "ground_state": {"method": "r²SCAN", "program": "dft", "energy_above_hull_meV_per_atom": 11, "magnetic_order": "none"}, "notes_on_the_results": {"notes": ["At Cu, a coarser mesh of k-points changes the gradient by 17%.", "By Löwdin's projections, Cu's d orbitals hold 9.74 electrons, and dxy + dx²−y² − (dxz + dyz)/2 − dz² is +0.02, with z along the axis of Vzz. These counts move charge from anions to cations, so they compare only between sites with like neighbours, and to about 0.03 electron. A positive imbalance makes Vzz more positive, but uneven p orbitals, which aren't counted, often outweigh it.", "At Li, Vzz is under 0.005 in size, and is counted as zero.", "At Se, a coarser mesh of k-points may change the gradient by up to a quarter, or by 0.04 × 10²¹ V/m² where it is small."]}, "run_times": {"this_property": ["r²SCAN single point with electric field gradients (5 atoms, 5,616 k-points): 7 s on 16 vCPUs (AMD EPYC).", "r²SCAN single point with electric field gradients (5 atoms, 2,560 k-points): 30 s on 4 vCPUs (Intel Xeon).", "r²SCAN single point (5 atoms, 1,352 k-points): 19 s on 4 vCPUs (Intel Xeon).", "Together these used 5.1 vCPU-minutes."]}}